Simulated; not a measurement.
{"formula": "KNpVCl6", "space_group": "P-31c", "property": "relaxed structure and formation energy", "method": {"name": "r²SCAN+U (U = 1 eV on Np and 1 eV on V)", "program": "dft", "known_error": "On 18 oxides and halides of Np and Pu in our tests, each left out of the fit of its elements' energies, it missed measured formation enthalpies by 0.04 eV per atom on average, but, partly against estimated enthalpies, it put some halides 0.05 to 0.27 too low."}, "notes": ["A learned potential took the relaxation's first steps, and DFT finished it. No distortion of lower symmetry was looked for, except any that an order of spins or orbitals brings, so the crystal may be unstable against one.", "The values with spin–orbit coupling rest on a further run, with no atom moved and the spins started along c. All the others leave it out.", "The hull is built from a list of measured and predicted phases of these elements, in the same method. Most of those were relaxed by a learned potential and then loosely by DFT, which in a few left the potential's cell as it was.", "The energies of the metals with a U, and of O₂, F₂ and Cl₂, each have a shift that is fitted to measured formation enthalpies.", "In our tests on halides, partly against estimated enthalpies, the method favoured trivalent Np too much, by up to 0.25 eV per atom, which bears on the energy above the hull.", "The formation energy is relative to bcc K, Np's fitted energy, V's fitted energy and Cl₂'s fitted energy.", "Our list of phases has no other structure of this formula, so none was compared.", "The moments on neptunium are the spins alone, without the orbital moment, which opposes the spin and is usually as large or larger. The real moments on neptunium, and their order, may be quite different, or they may vanish.", "Neptunium has no stable isotope, so this crystal is radioactive.", "The formation energy isn't corrected for spin–orbit coupling.", "In our tests on five chlorides and bromides, the gap in r²SCAN with a U was up to 1.5 eV too narrow.", "r²SCAN+U can choose the wrong magnetic order, or give one to a crystal that really has none."], "caution": "Some of these results are doubtful; see the notes after them.", "values": {"formation_energy_eV_per_atom": -2.097, "energy_above_hull_meV_per_atom": 49, "band_gap_eV": 2.7, "gap_is_direct": false, "least_direct_gap_eV": 2.72, "density_g_per_cm3": 3.26, "volume_Å3_per_atom": 30.54, "magnetic_order": "ferromagnetic", "kind_of_order_is_decided_in_this_method": false, "net_moment_μB_per_formula_unit": 7.0, "band_gap_with_spin_orbit_eV": 2.75, "dimensions_of_bonding": 3, "is_polar": false, "nearest_neighbours_Å": {"V–Cl": 2.52, "Np–Cl": 2.76, "K–Cl": 3.14}, "neighbours": {"K": "6 Cl at 3.14 Å [KCl₆ octahedron, angles 86 to 94°]", "Np": "6 Cl at 2.76 Å [NpCl₆ octahedron, angles 79 to 95°]", "V": "6 Cl at 2.52 Å [VCl₆ octahedron, angles 88 to 95°]", "Cl": "1 V at 2.52 Å, 1 Np at 2.76 Å and 1 K at 3.14 Å"}, "shortest_distances_of_other_pairs_Å": {"Np–V": 3.92}, "lowest_mixture_of_other_formulas": [{"formula": "K2NpCl5", "space_group": "Pnma", "share_of_atoms": 0.444, "formation_energy_eV_per_atom": -2.386, "structure_is_by_analogy": true}, {"formula": "VCl2", "space_group": "P-3m1", "share_of_atoms": 0.333, "formation_energy_eV_per_atom": -1.615, "structure_is_from": "the Materials Project"}, {"formula": "NpCl3", "space_group": "P6_3/m", "share_of_atoms": 0.222, "formation_energy_eV_per_atom": -2.461, "structure_is_from": "the Materials Project"}], "energy_above_that_mixture_meV_per_atom": 49}, "structure": {"cell": {"a": 6.796, "c": 13.743}, "sites": [["K", "2b", 0, 0, 0], ["Np", "2c", "1/3", "2/3", 0.25], ["V", "2d", "2/3", "1/3", 0.25], ["Cl", "12i", 0.0272, 0.3768, 0.6409]], "relaxed_in": "r²SCAN+U (U = 1 eV on Np and 1 eV on V)", "before_relaxation": {"source": "a calculated one from the Alexandria database", "space_group": "P-31c", "cell": {"a": 6.71, "c": 14.23}, "sites": [["K", "2b", 0, 0, 0], ["Np", "2c", "1/3", "2/3", 0.25], ["V", "2d", "2/3", "1/3", 0.25], ["Cl", "12i", 0.029, 0.3763, 0.6449]]}}, "notes_on_the_results": {"notes": ["Through its 6 Cl, Np shares edges with 3 V. Through its 6 Cl, V shares edges with 3 Np. That count leaves out K.", "The magnetic order is undecided, since the lowest states are too close to rank with confidence.", "Occupations of the f and d shells' natural orbitals, out of 1 for each spin, with U = 1 eV on Np and 1 eV on V: Np, majority 1.00 × 4, 0.04 × 2, 0.02 and minority 0.04, 0.03 × 2, 0.01 × 3, 0.00; V, majority 0.99 × 2, 0.98, 0.15 × 2 and minority 0.12 × 2, 0.03 × 3. These 5f orbitals are found without spin–orbit coupling, which would mix them, so the real states are combinations of them.", "The electrons with a U may settle in several states, and this is the lowest that a search found in this cell.", "The band gap is indirect, from a point near k = (0.44, −0.17, 0.33) to Γ. Both edges of the gap belong to the majority spin. The least direct gap within one spin lies at a point near k = (0.4, −0.2, 0.31). Here k is in the reciprocal axes of the conventional cell."]}, "run_times": {"relaxation_and_ground_state": ["The learned potential PET-OMat, first guess at the structure, which DFT may not use (18 atoms): 9 s on 4 vCPUs (AMD EPYC).", "r²SCAN+U single point, 10 runs (18 atoms, spin-polarised): from 15 s (12 k-points, light settings) to 1.9 min (32 k-points) on 4 vCPUs, summing to 6.0 min.", "r²SCAN+U single point, 11 runs (spin-polarised): from 18 s (36 atoms, 9 k-points, light settings) to 70 s (36 atoms, 16 k-points, light settings) on 16 vCPUs (Intel Xeon), summing to 6.4 min.", "r²SCAN+U search for the lowest filling of the orbitals, 2 runs (18 atoms, 12 k-points, spin-polarised, light settings): 18 to 26 s each on 4 vCPUs (AMD EPYC).", "r²SCAN+U relaxation (18 atoms, 32 k-points, spin-polarised, 8 steps): 1.9 min on 16 vCPUs (Intel Xeon).", "r²SCAN+U single point with band energies, 3 runs (18 atoms, spin-polarised): from 22 s (12 k-points, bands at 14 k-points) to 53 s (75 k-points, bands at 36 k-points) on 16 vCPUs (Intel Xeon), summing to 1.9 min.", "r²SCAN+U+SOC single point with band energies (18 atoms, 12 k-points, bands at 14 k-points): 2.6 min on 16 vCPUs (Intel Xeon).", "Together these used 3.9 vCPU-hours."]}}